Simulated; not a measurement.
{"material": "amorphous Sb₅₇Ga₅Se₃₈", "nominal_atomic_percent": {"Ga": 5.0, "Sb": 57.0, "Se": 38.0}, "how_its_cells_were_made": "A learned potential (a NEP) cooled 6 melts of about 100 atoms (starting temperature 1200 K) at 0.7 K/ps, under 0.3 GPa, and another, PET-MAD, annealed them. VASP, in r²SCAN+rVV10 without spin, then relaxed each glass's atoms and volume at 0 K. The melts were cooled under a load, which was chosen to bring six trial glasses near their measured densities. So fast a quench leaves more disorder than a real glass has, and the composition may really crystallise or unmix.", "cell": "Number 6 of 6. One cell's values scatter about the glass's.", "atoms_in_the_cell": {"Ga": 5, "Sb": 57, "Se": 38}, "structure": {"method": "A learned potential's quench, last relaxed in r²SCAN+rVV10 by our DFT code.", "cubic_cell_side_angstrom": 14.505, "positions_angstrom": {"Ga": [[4.61, 7.09, 2.75], [3.95, 0.24, 10.17], [4.86, 3.74, 1.26], [9.28, 9.95, 14.09], [7.78, 5.25, 2.87]], "Sb": [[0.1, 4.28, 1.81], [2.16, 6.72, 5.83], [9.68, 8.53, 10.14], [12.31, 13.63, 3.32], [8.01, 10.78, 10.88], [7.33, 7.01, 9.11], [2.49, 9.43, 0.16], [2.0, 3.11, 8.86], [14.22, 9.85, 1.03], [10.53, 7.11, 6.35], [9.71, 8.9, 2.97], [5.47, 4.04, 5.47], [9.5, 1.16, 0.44], [6.78, 9.72, 6.6], [0.76, 11.45, 4.77], [9.46, 12.43, 5.78], [6.21, 5.51, 11.37], [14.26, 2.21, 12.58], [14.04, 12.24, 13.11], [4.33, 12.13, 12.57], [2.3, 6.79, 9.27], [9.57, 9.63, 7.43], [11.69, 13.75, 0.44], [12.35, 4.39, 12.52], [3.58, 12.48, 5.39], [6.75, 12.61, 6.82], [12.78, 14.42, 11.58], [4.5, 0.48, 0.36], [5.96, 9.7, 12.59], [12.53, 12.04, 5.9], [14.4, 13.18, 9.45], [4.97, 11.83, 2.83], [14.39, 8.81, 10.71], [7.9, 13.18, 0.65], [7.59, 13.29, 9.52], [14.19, 0.7, 0.6], [2.69, 9.57, 8.43], [7.22, 6.92, 13.72], [11.1, 6.17, 1.87], [12.98, 3.97, 7.26], [9.59, 3.66, 11.78], [3.36, 0.65, 4.4], [13.16, 6.87, 7.57], [12.02, 11.48, 9.18], [1.12, 3.66, 6.18], [12.19, 10.33, 11.84], [13.31, 1.99, 3.13], [11.98, 3.68, 0.72], [8.79, 2.0, 7.81], [0.53, 1.05, 5.29], [0.12, 8.49, 3.72], [4.32, 2.99, 12.03], [3.75, 7.15, 11.69], [10.87, 1.88, 5.73], [11.92, 9.1, 4.77], [1.42, 6.72, 0.31], [12.83, 0.22, 7.09]], "Se": [[8.53, 5.1, 0.57], [13.36, 5.98, 3.42], [10.91, 10.39, 1.27], [4.08, 5.86, 7.58], [0.21, 12.69, 2.53], [3.01, 5.54, 3.71], [5.85, 9.17, 9.11], [1.89, 5.52, 12.55], [7.78, 4.14, 6.72], [9.52, 0.13, 4.24], [9.58, 11.89, 12.66], [2.22, 0.54, 8.55], [13.96, 3.1, 9.52], [10.33, 13.53, 9.07], [8.23, 10.97, 3.98], [6.24, 14.29, 2.49], [5.67, 1.92, 10.11], [9.4, 1.14, 12.35], [2.88, 2.45, 1.4], [6.45, 13.71, 13.02], [12.66, 6.83, 10.09], [4.73, 12.48, 9.91], [13.6, 7.72, 14.08], [0.03, 9.75, 8.21], [6.13, 2.7, 13.95], [4.67, 6.04, 0.59], [10.41, 3.38, 9.3], [6.98, 10.08, 0.44], [1.33, 11.76, 11.23], [3.25, 9.1, 5.95], [3.39, 9.21, 2.61], [2.92, 0.64, 12.37], [4.75, 1.67, 6.33], [6.68, 7.1, 3.91], [9.65, 7.8, 13.03], [3.24, 12.55, 1.03], [6.45, 3.22, 3.07], [9.95, 4.86, 3.81]]}}, "density": {"method": "The volume that VASP's r²SCAN+rVV10 gave after the learned potential's quench.", "known_error": "It was about 4% under the measured density in 32 chalcogenide glasses and films.", "g_per_cm3": 5.6}, "thermal_conductivity": {"method": "Calculated by the harmonic theory of Allen and Feldman, in r²SCAN+rVV10 without spin, by our plane-wave PAW DFT code. That relaxed the cell's atoms again at its volume, to 0.003 eV/Å, and found its force constants by perturbation theory, at 420 eV and Γ. They were interpolated to 4×4×4 wavevectors. The long-ranged forces of the Born charges are left out in this cell, where the filled and empty levels at that k-point, which may be a defect's, lie within 0.5 eV, and the levels there are smeared by 0.05 eV. A mode's diffusivity sums its couplings to the others by the heat flux, and we gave that sum's delta function a Gaussian's standard deviation of 0.34 meV, which is four spacings of the lower half of the modes. The modes have Bose–Einstein statistics, and the structure is frozen at every temperature. Anharmonicity, the long free paths of sound waves, any electrons' heat and a film's interfaces are left out.", "known_error": "It usually reads low, and it failed its check on changes. For about 35 chalcogenide glasses and films at room temperature, it gave a median of about 0.75 of the measured value, and 0.6 to 1.15 for eight in ten. Most bulk selenides read about 0.7, as did Ge₂Sb₂Te₅, the best-measured film, while one laboratory's films and two Te-rich glasses mostly read high. It followed the changes among bulk Ge–Ga–Se glasses, but among like tellurides it did worse than assuming none. Other temperatures are unchecked, and many such glasses soften or crystallise below 600 K.", "at_300_k_w_per_m_k": 0.165, "along_x_y_and_z_at_300_k_w_per_m_k": [0.159, 0.175, 0.162], "by_temperature_w_per_m_k": {"100 K": 0.153, "150 K": 0.16, "200 K": 0.163, "250 K": 0.164, "300 K": 0.165, "400 K": 0.166, "500 K": 0.166, "600 K": 0.166}}, "run_times": ["r²SCAN+rVV10 relaxation, perturbation theory and Allen–Feldman sums in our DFT code (100 atoms): 3,280 s on 16 vCPUs (AMD EPYC)."]}